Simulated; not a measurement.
{"formula": "LaMg2MnH8", "space_group": "P-3m1", "property": "relaxed structure and formation energy", "method": {"name": "r²SCAN", "program": "dft", "known_error": "On compounds other than oxides and halides in our tests, it missed measured formation enthalpies by 0.06 eV per atom and volumes by 1.6% on average. Its competing phases and elements may have used any of our builds. Put on one zero, their energies agreed within 0.13 meV per atom in nine of ten, but about one magnetic run in fifty ended in another state."}, "notes": ["A learned potential took the relaxation's first steps, and DFT finished it. No distortion of lower symmetry was looked for, except any that an order of spins or orbitals brings, so the crystal may be unstable against one.", "The hull is built from a list of measured and predicted phases of these elements, in the same method. Most of those were relaxed by a learned potential and then loosely by DFT, which in a few left the potential's cell as it was.", "In our tests the cohesive energies of 22 transition metals missed by 0.4 eV per atom on average, and a compound carries its elements' errors in proportion.", "The formation energy leaves out zero-point energy, which matters with so much hydrogen.", "A label such as H1 counts that element's sites, in the structure's order.", "Our list of phases has no other structure of this formula, so none was compared.", "The gap in r²SCAN is typically 20 to 30% too narrow, by our tests."], "structure": {"cell": {"a": 4.542, "c": 6.182}, "sites": [["La", "1a", 0, 0, 0], ["Mg", "2d", "1/3", "2/3", 0.3893], ["Mn", "1b", 0, 0, 0.5], ["H", "2d", "1/3", "2/3", 0.0646], ["H", "6i", 0.1642, 0.8358, 0.6572]], "relaxed_in": "r²SCAN", "before_relaxation": {"source": "a calculated one from the Alexandria database", "space_group": "P-3m1", "cell": {"a": 4.53, "c": 6.174}, "sites": [["La", "1a", 0, 0, 0], ["Mg", "2d", "1/3", "2/3", 0.3856], ["Mn", "1b", 0, 0, 0.5], ["H", "2d", "1/3", "2/3", 0.0591], ["H", "6i", 0.165, 0.835, 0.6593]]}}, "values": {"formation_energy_eV_per_atom": -0.431, "energy_above_hull_meV_per_atom": 0, "cohesive_energy_eV_per_atom": 2.87, "band_gap_eV": 1.2, "gap_is_direct": false, "least_direct_gap_eV": 1.49, "density_g_per_cm3": 3.77, "volume_Å3_per_atom": 9.2, "magnetic_order": "none", "dimensions_of_bonding": 3, "is_polar": false, "nearest_neighbours_Å": {"Mn–H": 1.62, "Mg–H": 2.01, "La–H": 2.48}, "neighbours": {"La": "12 H (6 at 2.48 and 6 at 2.65 Å) [LaH₁₂ icosahedron]", "Mg": "10 H (1 at 2.01, 3 at 2.12 and 6 at 2.29 Å)", "Mn": "6 H at 1.62 Å [MnH₆ octahedron]", "H1": "1 Mg at 2.01 Å and 3 La at 2.65 Å", "H2": "1 Mn at 1.62 Å, 3 Mg (1 at 2.12 and 2 at 2.29 Å) and 1 La at 2.48 Å"}, "shortest_distances_of_other_pairs_Å": {"Mg–Mn": 2.71, "Mg–Mg": 2.96, "La–Mn": 3.09, "La–Mg": 3.56}, "lowest_mixture_of_other_formulas": [{"formula": "Mg3MnH7", "space_group": "P6_3/mmc", "share_of_atoms": 0.611, "formation_energy_eV_per_atom": -0.282, "structure_is_from": "the Materials Project"}, {"formula": "LaH3", "space_group": "P6_3cm", "share_of_atoms": 0.296, "formation_energy_eV_per_atom": -0.683, "structure_is_by_analogy": true}, {"formula": "LaMn2H6", "space_group": "P6/mmm", "share_of_atoms": 0.083, "formation_energy_eV_per_atom": -0.38, "structure_is_by_analogy": true}, {"formula": "Mn", "share_of_atoms": 0.009}], "energy_above_that_mixture_meV_per_atom": -25}, "notes_on_the_results": {"notes": ["Through its 12 H, La shares faces with 6 Mg and 2 Mn, edges with 6 La, and corners with 6 Mg. Through its 10 H, Mg shares faces with 3 La, 3 Mg and 3 Mn, and corners with 3 La and 6 Mg. Through its 6 H, Mn shares faces with 2 La and 6 Mg.", "The formation energy is relative to double hcp La, hcp Mg, antiferromagnetic δ-Mn (lower in r²SCAN than its usual form) and H₂ molecules.", "The relaxed crystal is itself among the listed phases, one from Alexandria.", "No moments survive from a start with parallel spins.", "The band gap is indirect, from L to A. The least direct gap lies at A."]}, "run_times": {"relaxation_and_ground_state": ["The learned potential PET-OMat, first guess at the structure, which DFT may not use (12 atoms): 9 s on 4 vCPUs (AMD EPYC).", "r²SCAN single point, 2 runs (12 atoms): 7 s (100 k-points, spin-polarised) and 8 s (384 k-points) on 4 vCPUs (AMD EPYC).", "r²SCAN relaxation (12 atoms, 100 k-points, 6 steps): 8 s on 4 vCPUs (Intel Xeon).", "r²SCAN single point with band energies, 2 runs (12 atoms, 100 k-points): 5 s (bands at 24 k-points) and 7 s (bands at 74 k-points) on 4 vCPUs (AMD EPYC).", "Together these used 2.9 vCPU-minutes."]}}